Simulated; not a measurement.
{"formula": "Bi8Se9", "space_group": "R-3m", "property": "barrier to an atom's migration", "of": {"atom": "Se", "mechanism": "vacancy", "path": "the easiest"}, "method": {"name": "r²SCAN+rVV10 in a supercell, on paths from nudged elastic bands in the learned potential PET-MAD", "program": "The DFT code, with UPET 0.3.1 and ASE 3.30 for the paths"}, "notes": ["The barrier is the least energy, above the lowest form of one isolated vacancy, at which the hops that were found join into an endless path. The energy to make the vacancy, its binding to other defects, and zero-point motion are left out.", "The supercell has 68 atoms and repeats every 8.4 Å, with the crystal's lattice held. The vacancy is neutral, since the crystal comes out as a metal. If the real one has a gap, its vacancy may be charged, and have another barrier.", "The potential's own figures come from structures that the learned potential PET-MAD relaxed and DFT didn't. The potential was trained on r²SCAN.", "An element's sites are numbered in the order in which the structure lists them.", "The search follows a limited number of forms and hops, and can miss a lower path.", "Fixed settings of the search for hops, unless a run says otherwise: BFGS relaxes the defect's forms to 0.015 eV/Å or for 150 steps, whichever comes first. Each hop is first relaxed halfway along, in up to 5 of the roomiest ways past the atoms in between. Only hops that may bear on a barrier, and a few more, get a band, by one of those ways. Another way gets one only if its middle lies below that band's top, so a lower way can be missed. A band starts with 5 to 9 images between its ends, and has springs of 1 eV/Å² and the improved tangent. FIRE moves it to 0.3 eV/Å or for 25 steps, and then, with its top image climbing and looser limits for the others, to 0.04 eV/Å or for 80 steps. A band that passes a resting place is split there. A top image that hasn't settled is then moved on its own, by BFGS. A hop is given up if its ends relax to other places, if over 0.12 eV/Å is left on its top image, or if an atom jumps over 2.2 Å between images. In a larger cell BFGS relaxes each form and saddle to 0.01 eV/Å or for 110 steps, with a saddle kept from moving along its band. Any band still running 120 minutes into the search is stopped, and so is any relaxation at 180 minutes.", "Fixed settings of DFT's correction of a hop: it takes up to 10 quasi-Newton steps, which start from the potential's force constants and move no atom over 0.2 Å. They end once the next is predicted to change the energy by under 0.02 eV, or 0.06 after the last that is allowed, and that change is added. A saddle whose first forces reach 0.15 eV/Å (rms) is also tested by a step off it, if any step is left.", "The values leave out spin–orbit coupling."], "caution": "Some of these results are doubtful; see the notes after them.", "values": {"barrier_eV": 1.24, "path_crosses_the_crystal": "in the ab plane", "hops_calculated_in_DFT": [{"between": "Se4 and Se2", "length_Å": 3.67, "saddle_above_the_lowest_form_eV": 1.24}, {"between": "Se5 and Se5", "length_Å": 4.19, "direction": "along a", "saddle_above_the_lowest_form_eV": 1.36}, {"between": "Se4 and Se4", "length_Å": 4.19, "direction": "along a", "saddle_above_the_lowest_form_eV": 1.37}, {"between": "Se2 and Se2", "length_Å": 4.19, "direction": "along a", "saddle_above_the_lowest_form_eV": 1.39}], "energy_above_the_lowest_form_eV": {"Se4": 0.0, "Se5": 0.03, "Se2": 0.04, "Se1": 0.4}, "neighbours_of_the_moving_atom": {"at_the_limiting_saddle": "2 Bi at 2.76 to 2.83 Å and 4 Se at 3.53 to 3.85 Å", "nearest_other_atom_there": "Bi at 3.76 Å", "nearest_Bi_there_had_they_not_moved": "3.42 to 3.48 Å", "nearest_Bi_when_it_is_on_its_lattice_site": "3 at 2.86 Å"}, "by_the_learned_potential_alone": {"barrier_without_size_correction_eV": 1.11, "energies_along_the_limiting_hop_without_size_correction_eV": [0.14, 0.24, 0.69, 1.11, 1.02, 0.73, 0.24, 0.04, 0.0], "limiting_hop_bows_by_Å": 0.2}}, "structure": {"cell": {"a": 4.19, "c": 99.802}, "sites": [["Bi", "6c", 0, 0, 0.1154], ["Bi", "6c", 0, 0, 0.1755], ["Bi", "6c", 0, 0, 0.3525], ["Bi", "6c", 0, 0, 0.4106], ["Se", "3a", 0, 0, 0], ["Se", "6c", 0, 0, 0.0621], ["Se", "6c", 0, 0, 0.2367], ["Se", "6c", 0, 0, 0.2989], ["Se", "6c", 0, 0, 0.4643]], "relaxed_in": "r²SCAN+rVV10", "starting_structure": "a calculated one from the Materials Project"}, "ground_state": {"method": "r²SCAN+rVV10", "program": "dft", "energy_above_hull_meV_per_atom": 4, "magnetic_order": "none"}, "notes_on_the_results": {"notes": ["As the potential relaxes it in this supercell, without DFT, the vacancy is lowest at Se2. It is 0.04 eV higher at Se5, 0.13 eV higher at Se4, 0.57 eV higher at Se3 and 0.66 eV higher at Se1.", "The potential's figures are counted from its own lowest form, which it puts 0.13 eV below the one that is lowest in r²SCAN+rVV10.", "For 1 of the other forms, DFT's energy is that of a structure which the potential relaxed and DFT didn't, since DFT's forces on it were already small.", "The barrier isn't corrected for the strain between the defect and its periodic copies, which is often worth 0.1 eV. The potential's correction, from a cell of 272 atoms (16.8 Å), wasn't applied, since the potential misses r²SCAN+rVV10's energy for a form or saddle here by over 0.2 eV.", "On the potential's vacancy and saddle, r²SCAN+rVV10 found forces of 0.08 eV/Å (rms). Relaxing them in r²SCAN+rVV10 moved atoms by up to 0.16 Å. That took 1 step for the vacancy and 2 steps for the saddle.", "Of 9 candidate hops, the potential has a finished band for 4. Those with no finished band include one from Se4 to Se1, of 4.20 Å, whose roughly relaxed middle lies at 2.10 eV.", "No barrier is given for all three directions, since Se's sites don't join up in all three directions by hops of up to 5.9 Å, the longest that the search follows.", "To the potential this lattice is squeezed, with a mean pressure of 0.9 GPa, which can shift its own values.", "In the supercell the potential has 1.11 eV for the saddle that limits its own easiest path, and on the same structures, with no atom moved, a second potential, PET-OMat, has 1.05 eV.", "The remaining notes are on the crystal's structure and ground state.", "The ground state's bands, in r²SCAN+rVV10, touch or overlap only slightly, and that functional can close a real gap.", "Spin–orbit coupling takes the ground state's density of states at the Fermi level from 0.04 to 0.09 per eV per atom."]}, "run_times": {"this_property": ["The learned potential PET-MAD, relaxations and nudged elastic bands for a vacancy's hops, then single points of the smaller cell in PET-OMat (67 atoms, at least 4 paths, minima and saddles relaxed again with 271 atoms): 13 min on 16 vCPUs (AMD EPYC).", "The learned potential PET-MAD, finite-difference Hessian to precondition DFT's steps, 8 runs (67 atoms): 34 to 42 s each on 4 vCPUs (Intel Xeon), summing to 4.8 min.", "r²SCAN+rVV10 single point, 16 runs (67 atoms, 25 k-points): 34 s to 3.1 min each on 16 vCPUs (AMD EPYC), summing to 32 min.", "Together these used 12 vCPU-hours."]}}